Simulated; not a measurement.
{"formula": "C11H10BrN3O", "space_group": "P-1", "property": "spin–orbit splittings at the band edges", "method": {"name": "r²SCAN with spin–orbit coupling", "program": "dft", "known_error": "In our tests on 11 semiconductors with no atom heavier than tellurium, r²SCAN's split-off energies were typically 5% under the measured ones (in Carrier and Wei, arXiv:cond-mat/0403409), while its gaps are usually too narrow, and its spin splittings have had only one test against measurement (Sakano et al., arXiv:1205.3005)."}, "notes": ["The bands, and so the gap, were made self-consistent with spin–orbit coupling, with no atom moved.", "The crystal has an inversion, which with time reversal keeps every level twofold, so no band's spins are split.", "Coordinates of k are in the reciprocal axes of the conventional cell.", "The remaining notes are on the crystal's structure and ground state.", "In a crystal of molecules, the gap in r²SCAN+rVV10 was typically 35 to 45% narrower than by G₀W₀ in our tests."], "values": {"r²SCAN_gap_without_the_coupling_eV": 3.53, "r²SCAN_gap_with_the_coupling_eV": 3.53, "valence_top_at": "near k = (0.46, 0.5, 0.58)", "conduction_bottom_at": "near k = (0.29, −0.25, 0.08)", "valence_spin_splitting_meV": 0, "valence_spin_splitting_coefficient_α_eV_Å": 0, "conduction_spin_splitting_meV": 0, "conduction_spin_splitting_coefficient_α_eV_Å": 0}, "structure": {"cell": {"a": 5.464, "b": 6.451, "c": 15.085, "alpha": 85.95, "beta": 79.81, "gamma": 89.36}, "sites": [["C", "2i", -0.0051, 0.1156, 0.347], ["C", "2i", 0.153, 0.7107, 0.6643], ["C", "2i", 0.1753, 0.0794, 0.4076], ["C", "2i", 0.2107, 0.5265, 0.6115], ["C", "2i", 0.2803, 0.4183, 0.1224], ["C", "2i", 0.3355, 0.4105, 0.8062], ["C", "2i", 0.3235, 0.8825, 0.3995], ["C", "2i", 0.3453, 0.6264, 0.104], ["C", "2i", 0.3992, 0.619, 0.7871], ["C", "2i", 0.41, 0.2948, 0.1773], ["C", "2i", 0.4649, 0.2865, 0.8609], ["H", "2i", 0.1135, 0.3875, 0.6452], ["H", "2i", 0.1548, 0.5542, 0.5462], ["H", "2i", 0.134, 0.3521, 0.0933], ["H", "2i", 0.1816, 0.3442, 0.7814], ["H", "2i", 0.1982, 0.7488, 0.4126], ["H", "2i", 0.365, 0.1316, 0.1913], ["H", "2i", 0.4099, 0.494, 0.6019], ["H", "2i", 0.4238, 0.8741, 0.3303], ["H", "2i", 0.4114, 0.1257, 0.8774], ["H", "2i", 0.4539, 0.8748, 0.4465], ["O", "2i", 0.2077, 0.209, 0.4601], ["N", "2i", 0.0291, 0.0174, 0.7175], ["N", "2i", 0.1766, 0.9379, 0.7687], ["N", "2i", 0.2544, 0.7497, 0.737], ["Br", "2i", 0.1772, 0.7976, 0.0268]], "relaxed_in": "r²SCAN+rVV10", "starting_structure": "a measured one from the Crystallography Open Database"}, "ground_state": {"method": "r²SCAN+rVV10", "program": "dft", "energy_above_hull_meV_per_atom": 306, "magnetic_order": "none"}, "notes_on_the_results": {"notes": ["Without the coupling, neither edge is a threefold level that lies clear of the other bands, so no split-off energy is given.", "The remaining notes are on the crystal's structure and ground state.", "Its volume ends 5% smaller than in the measured structure from which it began. The calculation leaves out thermal and zero-point expansion."]}, "run_times": {"this_property": ["r²SCAN single point, 2 runs (52 atoms): 8 s (24 k-points) and 18 s (80 k-points) on 16 vCPUs (AMD EPYC).", "r²SCAN single point with band energies, 2 runs (52 atoms, 24 k-points): 10 s (bands at 38 k-points) and 20 s (bands at 84 k-points) on 16 vCPUs (AMD EPYC).", "r²SCAN+SOC single point with band energies (52 atoms, 24 k-points, with a search for the band edges over many further k-points): 25 s on 16 vCPUs (AMD EPYC).", "Together these used 22 vCPU-minutes."]}}